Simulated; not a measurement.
{"formula": "KH3Se2O6", "space_group": "Pbcn", "property": "formation and cohesive energy", "units": {"formation energy": "eV per atom", "cohesive energy": "eV per atom"}, "notes": ["These energies are for 0 K, without zero-point motion, and without spin–orbit coupling unless their method names it.", "The starting structure is a calculated one from the Materials Project, with 48 atoms in the primitive cell.", "In the real crystal, the H of each of the shortest hydrogen bonds lies in one of two places at random. Here it lies midway between them.", "A method without structure_from relaxed the crystal itself. Its time sums all of its runs on this crystal, with any search of magnetic orders. A method with structure_from starts from that ground state, whose runs its time leaves out, and so does one with relaxed_again_from, which then relaxes the crystal by its own method. Runs on elements and free atoms, which many crystals share, are mostly left out too. Machines differ, so like runs' times can differ severalfold. K-points are counted before symmetry."], "calculated": {"the local density approximation": [{"method": "LDA", "program": "our DFT code", "notes": ["Its PAW files were made for PBE, and in tests two programs' LDA formation energies typically differed by 0.01 eV per atom, and by 0.02 in oxides."], "values": {"formation energy": -1.318}, "vCPU_hours": 0.78, "longest_run": "Our DFT code, LDA single point (48 atoms, 18 k-points, spin-polarised): 2.9 min on 4 vCPUs (Intel Xeon)"}], "GGAs": [{"method": "BLYP", "program": "our DFT code", "values": {"formation energy": -1.006}, "vCPU_hours": 0.65, "longest_run": "Our DFT code, BLYP single point (48 atoms, 18 k-points, spin-polarised): 3.0 min on 4 vCPUs (Intel Xeon)"}, {"method": "PBE", "program": "VASP 6.6.1", "values": {"formation energy": -1.051}}, {"method": "PBE", "program": "our DFT code", "values": {"formation energy": -1.053}, "vCPU_hours": 0.56, "longest_run": "Our DFT code, PBE single point (48 atoms, 18 k-points, spin-polarised): 2.8 min on 4 vCPUs (Intel Xeon)"}, {"method": "PBEsol", "program": "our DFT code", "values": {"formation energy": -1.126}, "vCPU_hours": 0.54, "longest_run": "Our DFT code, PBEsol single point (48 atoms, 18 k-points, spin-polarised): 3.0 min on 4 vCPUs (Intel Xeon)"}, {"method": "PBEsol", "program": "VASP 6.6.1", "values": {"formation energy": -1.126}}, {"method": "revPBE", "program": "our DFT code", "caution": "Some of these results are doubtful; see the notes after them.", "values": {"formation energy": -0.944}, "vCPU_hours": 0.71, "longest_run": "Our DFT code, revPBE single point (48 atoms, 18 k-points, spin-polarised): 3.0 min on 4 vCPUs (Intel Xeon)", "notes_on_the_results": {"notes": ["Its layers, chains or molecules are all but unbound in this functional, so its volume probably depends on where the relaxation stopped."]}}, {"method": "RPBE", "program": "our DFT code", "caution": "Some of these results are doubtful; see the notes after them.", "values": {"formation energy": -0.943}, "vCPU_hours": 0.84, "longest_run": "Our DFT code, RPBE single point (48 atoms, 18 k-points, spin-polarised): 2.9 min on 4 vCPUs (Intel Xeon)", "notes_on_the_results": {"notes": ["Its layers, chains or molecules are all but unbound in this functional, so its volume probably depends on where the relaxation stopped."]}}], "GGAs with dispersion forces": [{"method": "BEEF-vdW", "program": "VASP 6.6.1", "values": {"formation energy": -1.011}}, {"method": "optB86b-vdW", "program": "VASP 6.6.1", "values": {"formation energy": -1.11}}, {"method": "optB88-vdW", "program": "VASP 6.6.1", "values": {"formation energy": -1.126}}, {"method": "PBE+D3", "program": "our DFT code", "values": {"formation energy": -1.096}, "vCPU_hours": 0.6, "longest_run": "Our DFT code, PBE+D3 single point (48 atoms, 18 k-points, spin-polarised): 2.9 min on 4 vCPUs (Intel Xeon)"}, {"method": "rev-vdW-DF2", "program": "VASP 6.6.1", "values": {"formation energy": -1.098}}, {"method": "revPBE+D3", "program": "our DFT code", "values": {"formation energy": -1.027}, "vCPU_hours": 0.55, "longest_run": "Our DFT code, revPBE+D3 single point (48 atoms, 18 k-points, spin-polarised): 3.0 min on 4 vCPUs (Intel Xeon)"}, {"method": "rVV10", "program": "VASP 6.6.1", "values": {"formation energy": -1.111}}, {"method": "vdW-DF-cx", "program": "VASP 6.6.1", "values": {"formation energy": -1.08}}, {"method": "vdW-DF2", "program": "VASP 6.6.1", "values": {"formation energy": -1.073}}, {"method": "vdW-DF3-opt2", "program": "VASP 6.6.1", "values": {"formation energy": -1.127}}], "meta-GGAs": [{"method": "LAK", "program": "VASP 6.6.1", "values": {"formation energy": -1.125}}, {"method": "MS2", "program": "VASP 6.6.1", "values": {"formation energy": -1.041}}, {"method": "revTPSS", "program": "VASP 6.6.1", "notes": ["In our tests this functional took one or more elements, which it isn't run on, to energies that seem too low by over 0.1 eV per atom. A compound could do the same."], "values": {"formation energy": -0.962}}, {"method": "r²SCAN", "program": "our DFT code", "values": {"formation energy": -1.095, "cohesive energy": 3.59}, "vCPU_hours": 0.65, "longest_run": "Our DFT code, r²SCAN single point with band energies (48 atoms, 18 k-points, bands at 36 k-points): 49 s on 16 vCPUs (Intel Xeon)"}, {"method": "r²SCAN", "program": "VASP 6.6.1", "values": {"formation energy": -1.1, "cohesive energy": 3.58}}, {"method": "r²SCAN+D3", "program": "our DFT code", "values": {"formation energy": -1.122}, "vCPU_hours": 0.42, "longest_run": "Our DFT code, r²SCAN+D3 single point with band energies (48 atoms, 18 k-points, bands at 48 k-points): 27 s on 16 vCPUs (Intel Xeon)"}, {"method": "r²SCAN+D4", "program": "our DFT code", "values": {"formation energy": -1.119}, "vCPU_hours": 0.41, "longest_run": "Our DFT code, r²SCAN+D4 relaxation (48 atoms, 18 k-points, 10 steps): 30 s on 16 vCPUs (Intel Xeon)"}, {"method": "r²SCAN+rVV10", "program": "our DFT code", "values": {"formation energy": -1.132, "cohesive energy": 3.67}, "vCPU_hours": 0.55, "longest_run": "Our DFT code, r²SCAN+rVV10 single point with band energies (48 atoms, 18 k-points, bands at 48 k-points): 43 s on 16 vCPUs (AMD EPYC)"}, {"method": "SCAN", "program": "VASP 6.6.1", "values": {"formation energy": -1.131}}], "hybrid functionals": [{"method": "B3LYP", "program": "our DFT code", "values": {"formation energy": -1.04}, "vCPU_hours": 2.8, "longest_run": "Our DFT code, B3LYP relaxation (48 atoms, 9 k-points, 9 steps): 6.8 min on 16 vCPUs (Intel Xeon)"}, {"method": "HSE06", "program": "our DFT code", "values": {"formation energy": -1.048}, "vCPU_hours": 1.6, "longest_run": "Our DFT code, HSE06 relaxation (48 atoms, 9 k-points, 10 steps): 2.5 min on 16 vCPUs (Intel Xeon)"}, {"method": "HSE06", "program": "VASP 6.6.1", "values": {"formation energy": -1.05}}, {"method": "HSE06+D3", "program": "our DFT code", "values": {"formation energy": -1.094}, "vCPU_hours": 1.2, "longest_run": "Our DFT code, HSE06+D3 relaxation (48 atoms, 9 k-points, 9 steps): 2.1 min on 16 vCPUs (Intel Xeon)"}, {"method": "HSEsol", "program": "our DFT code", "values": {"formation energy": -1.113}, "vCPU_hours": 4.6, "longest_run": "Our DFT code, HSEsol relaxation (48 atoms, 9 k-points, 8 steps): 12 min on 16 vCPUs (AMD EPYC)"}, {"method": "PBE0", "program": "our DFT code", "values": {"formation energy": -1.051}, "vCPU_hours": 1.4, "longest_run": "Our DFT code, PBE0 relaxation (48 atoms, 9 k-points, 10 steps): 1.9 min on 16 vCPUs (AMD EPYC)"}, {"method": "r²SCAN0", "program": "our DFT code", "values": {"formation energy": -1.079}, "vCPU_hours": 1.2, "longest_run": "Our DFT code, r²SCAN0 relaxation (48 atoms, 9 k-points, 7 steps): 79 s on 16 vCPUs (AMD EPYC)"}, {"method": "r²SCANh", "program": "our DFT code", "values": {"formation energy": -1.088}, "vCPU_hours": 1.1, "longest_run": "Our DFT code, r²SCANh relaxation (48 atoms, 9 k-points, 6 steps): 80 s on 16 vCPUs (Intel Xeon)"}]}, "without_a_value": [{"methods": ["AM05 in VASP"], "why": "It ran, and gave no value of this that we count. Its report says: Elemental O couldn't be calculated in AM05, so there is no formation energy."}, {"methods": ["r²SCAN in ABINIT"]}, {"methods": ["r²SCAN-L in VASP"], "why": "Our set-up doesn't run it."}, {"methods": ["OFR2 in VASP"], "why": "Our set-up doesn't run it."}]}